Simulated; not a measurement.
{"formula": "Zr2Mn3Ru", "space_group": "P6_3/mmc", "property": "relaxed structure and formation energy", "method": {"name": "r²SCAN", "program": "dft", "known_error": "On magnetic metals in our tests, it missed measured formation enthalpies by 0.08 eV per atom and volumes by 2% on average. Its competing phases and elements may have used any of our builds. Put on one zero, their energies agreed within 0.13 meV per atom in nine of ten, but about one magnetic run in fifty ended in another state."}, "notes": ["A learned potential took the relaxation's first steps, and DFT finished it. No distortion of lower symmetry was looked for, except any that an order of spins or orbitals brings, so the crystal may be unstable against one.", "The hull is built from a list of measured and predicted phases of these elements, in the same method. Most of those were relaxed by a learned potential and then loosely by DFT, which in a few left the potential's cell as it was.", "In our tests the cohesive energies of 22 transition metals missed by 0.4 eV per atom on average, and a compound carries its elements' errors in proportion.", "The states at the Fermi level are averaged over about 0.1 eV.", "The formation energy is relative to ω-Zr (lower in r²SCAN than its usual form), antiferromagnetic δ-Mn (lower in r²SCAN than its usual form) and hcp Ru.", "Our list of phases has no other structure of this formula, so none was compared.", "A non-collinear magnetic order, of which none was calculated, may be lower.", "r²SCAN can give a metal moments that are too large, or that the real one lacks, and can choose the wrong order.", "r²SCAN's large moments on Mn made several metals' volumes over 5% too large in our tests."], "caution": "Some of these results are doubtful; see the notes after them.", "values": {"formation_energy_eV_per_atom": -0.283, "energy_above_hull_meV_per_atom": 43, "cohesive_energy_eV_per_atom": 4.84, "band_gap_eV": 0.0, "states_at_fermi_level_per_eV_per_atom": 0.92, "unenhanced_sommerfeld_coefficient_mJ_per_K2_per_mol_of_atoms": 2.17, "density_g_per_cm3": 7.63, "volume_Å3_per_atom": 16.26, "magnetic_order": "antiferromagnetic", "kind_of_order_is_decided_in_this_method": true, "net_moment_μB_per_formula_unit": 0.0, "dimensions_of_bonding": 3, "is_polar": false, "nearest_neighbours_Å": {"Mn–Mn": 2.54, "Mn–Ru": 2.61, "Zr–Ru": 3.01}, "neighbours": {"Zr": "3 Ru at 3.01 Å, 9 Mn (6 at 3.03 and 3 at 3.04 Å) and 4 Zr (3 at 3.15 and 1 at 3.22 Å)", "Mn": "4 Mn (2 at 2.54 and 2 at 2.59 Å), 2 Ru at 2.61 Å and 6 Zr (4 at 3.03 and 2 at 3.04 Å) [icosahedron]", "Ru": "6 Mn at 2.61 Å and 6 Zr at 3.01 Å [icosahedron]"}, "lowest_mixture_of_other_formulas": [{"formula": "ZrMn2", "space_group": "P6_3/mmc", "share_of_atoms": 0.5, "formation_energy_eV_per_atom": -0.171, "structure_is_from": "the Materials Project"}, {"formula": "ZrRu", "space_group": "Pm-3m", "share_of_atoms": 0.333, "formation_energy_eV_per_atom": -0.72, "structure_is_from": "the Materials Project"}, {"formula": "Mn", "share_of_atoms": 0.167}], "energy_above_that_mixture_meV_per_atom": 43}, "structure": {"cell": {"a": 5.131, "c": 8.559}, "sites": [["Zr", "4f", "1/3", "2/3", 0.0617], ["Mn", "6h", 0.8316, 0.6632, 0.25], ["Ru", "2a", 0, 0, 0]], "relaxed_in": "r²SCAN", "before_relaxation": {"source": "a guess, made by putting other elements into another crystal's structure, and relaxing or resizing it with learned potentials", "space_group": "P6_3/mmc", "cell": {"a": 5.183, "c": 8.425}, "sites": [["Zr", "4f", "1/3", "2/3", 0.0625], ["Mn", "6h", 0.8315, 0.663, 0.25], ["Ru", "2a", 0, 0, 0]]}}, "notes_on_the_results": {"notes": ["The relaxed crystal is itself among the listed phases, one built by analogy with a form of Zr₂V₃Ru.", "In its magnetic order, a distortion strains the crystal by up to 0.9% and shifts atoms by up to 0.09 Å, which is averaged out in the structure that is given."]}, "run_times": {"relaxation_and_ground_state": ["The learned potential PET-OMat, first guess at the structure, which DFT may not use (12 atoms): 9 s on 4 vCPUs (AMD EPYC).", "r²SCAN single point, 2 runs (12 atoms, spin-polarised): 17 s (75 k-points) and 37 s (245 k-points, light settings) on 4 vCPUs (AMD EPYC).", "r²SCAN relaxation, 6 runs (spin-polarised): from 10 s (12 atoms, 245 k-points, 2 steps) to 60 s (24 atoms, 90 k-points, 7 steps) on 16 vCPUs (AMD EPYC), summing to 3.3 min.", "r²SCAN single point, 4 runs (12 atoms, spin-polarised, light settings): from 17 s to 35 s (both of those: 245 k-points) on 4 vCPUs, summing to 89 s.", "r²SCAN single point, 19 runs (spin-polarised): from 8 s (12 atoms, 245 k-points, light settings) to 88 s (24 atoms, 300 k-points) on 16 vCPUs (AMD EPYC), summing to 8.1 min.", "r²SCAN single point with band energies (24 atoms, 300 k-points, bands at 166 k-points, spin-polarised): 1.9 min on 16 vCPUs (AMD EPYC).", "Together these used 3.7 vCPU-hours."]}}